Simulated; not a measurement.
{"formula": "Ca2InBiAs", "space_group": "P2_1/m", "property": "plasma frequency and Fermi velocity", "method": {"name": "r²SCAN+rVV10", "program": "The DFT code and BoltzTraP2 26.3.1", "known_error": "In our tests on 28 metals, its plasma frequencies missed the measured ones by 13% in the median and were mostly too high, most of all in the magnets Fe and FeSn, at 1.7 and 2.6 times the measured."}, "notes": ["BoltzTraP2 interpolated the bands from 4216 irreducible k-points. The sums over the Fermi surface are at 300 K, without spin–orbit coupling. The plasma frequency is Drude's, unscreened. All electrons are taken to have one mean free path λ, which isn't calculated. Correlations that make electrons heavier are left out."], "structure": {"cell": {"a": 8.426, "b": 4.426, "c": 8.388, "beta": 116.19}, "sites": [["Ca", "2e", 0.0493, 0.25, 0.3384], ["Ca", "2e", 0.5623, 0.25, 0.701], ["In", "2e", 0.6192, 0.25, 0.0944], ["Bi", "2e", 0.1488, 0.25, 0.9903], ["As", "2e", 0.7212, 0.25, 0.4443]], "relaxed_in": "r²SCAN+rVV10", "starting_structure": "a calculated one from the Alexandria database"}, "values": {"plasma_frequency_eV": 4.13, "rms_fermi_velocity_1e5_m_per_s": 10.4, "resistivity_times_mean_free_path_1e-16_ohm_m2": 31.1, "lowest_plasma_frequency_eV": 0.62, "highest_plasma_frequency_eV": 5.31, "resistivity_times_mean_free_path_along_best_axis_1e-16_ohm_m2": 19.0, "resistivity_times_mean_free_path_along_worst_axis_1e-16_ohm_m2": null}, "ground_state": {"method": "r²SCAN+rVV10", "program": "dft", "energy_above_hull_meV_per_atom": 34, "magnetic_order": "none"}, "notes_on_the_results": {"notes": ["The plasma frequency is 5.31 eV along a, 4.74 along b and 0.62 normal to the ab plane, with a root mean square of 4.13. On their own k-mesh, these sums have 0.17 states per eV and atom at the Fermi level.", "The resistivity times λ is 19.0 × 10⁻¹⁶ Ω m² along a, 23.3 along b and 1100 normal to the ab plane, with a harmonic mean of 31.1. A product of over 999 isn't given as a value, since it is only rough, and the k-mesh's noise can make it far too low."]}, "run_times": {"this_property": ["r²SCAN+rVV10 single point with band energies, 10 runs (10 atoms, 168 k-points): from 12 s (bands at 82 k-points) to 68 s (bands at 1,496 k-points) on 16 vCPUs (AMD EPYC), summing to 5.5 min.", "BoltzTraP2, band interpolation and Boltzmann transport, 4 runs (10 atoms, 3 bands): from 2 s (82 irreducible k-points) to 8 s (1,496 irreducible k-points) on 4 vCPUs (AMD EPYC), summing to 16 s.", "BoltzTraP2, band interpolation and Boltzmann transport (10 atoms, 3 bands, 4,216 irreducible k-points): 44 s on 32 vCPUs (AMD EPYC).", "Together these used 1.9 vCPU-hours."]}}